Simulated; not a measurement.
{"formula": "CoNi2Rh", "space_group": "Ama2", "property": "magnetic ground state among collinear orders", "method": {"name": "r²SCAN", "program": "dft", "known_error": "On metals of V to Ni other than oxides and halides in our tests, it told rightly whether a magnet has a net moment or is an antiferromagnet in 82 of 96, made strong magnets' net moments 14% too large on average, and gave moments to 13 of 22 that have no magnetic order. Its competing phases and elements may have used any of our builds. Put on one zero, their energies agreed within 0.13 meV per atom in nine of ten, but about one magnetic run in fifty ended in another state."}, "notes": ["The moments are spins alone, and a site's is that within a sphere whose radius is about 0.4 of its atom's shortest bond.", "A label such as Ni1 counts that element's sites, in the structure's order.", "Moments that are too large can reverse the polarisation's sign, as they do in iron.", "r²SCAN puts the magnetic metals Cr, Fe and Co too low in energy beside many of their compounds, so one that has been made can seem unstable, most of all where that element is among its competing phases.", "In our tests r²SCAN made most magnetic metals' net moments too large, a few by over half. A weak moment can be several times too large, and even a large one may not be real."], "caution": "Some of these results are doubtful; see the notes after them.", "values": {"magnetic_order": "ferromagnetic", "kind_of_order_is_decided_in_this_method": true, "net_moment_μB_per_formula_unit": 4.6, "magnetisation_T": 1.16, "site_moments_μB": {"Co": 2.13, "Ni1": 0.93, "Ni2": 0.91, "Rh": 0.94}, "spin_polarisation_at_fermi_level_percent": -71, "list_of_orders": [{"order": "parallel spins", "energy_meV_per_magnetic_atom": 0}, {"order": "spins opposed in none of the Co–Ni1 pairs at 2.48 Å, none of the Ni1–Ni2 pairs at 2.48 Å, none of the Ni1–Ni1 pairs at 2.50 Å and 1/4 of the Co–Rh pairs at 2.54 Å (0.7 μB on Ni and 0.5 μB on Rh)", "energy_meV_per_magnetic_atom": 113}, {"order": "spins opposed in none of the Co–Ni1 pairs at 2.48 Å, 1/3 of the Ni1–Ni2 pairs at 2.48 Å, half of the Ni1–Ni1 pairs at 2.50 Å and 1/4 of the Co–Rh pairs at 2.54 Å (0.7 μB on Ni and 0.5 μB on Rh)", "energy_meV_per_magnetic_atom": 148}]}, "structure": {"cell": {"a": 4.087, "b": 8.823, "c": 5.127}, "sites": [["Co", "4b", 0.25, 0.0826, 0], ["Ni", "4b", 0.25, 0.0821, 0.4843], ["Ni", "4b", 0.25, 0.3368, 0.7464], ["Rh", "4b", 0.25, 0.3356, 0.2424]], "relaxed_in": "r²SCAN", "starting_structure": "a calculated one from the Alexandria database"}, "ground_state": {"method": "r²SCAN", "program": "dft", "energy_above_hull_meV_per_atom": 2}, "notes_on_the_results": {"notes": ["By their coarse meshes of k-points, the list's energies can be several meV off.", "The polarisation is averaged over about 0.1 eV, and is negative since it favours the minority spin.", "This is the lowest state found from 40 collinear starts. The list's distances and energies, per Co or Ni atom, are from rougher runs with fewer k-points, on the structure relaxed from parallel spins. With the two compared states relaxed and with the full k-points, the best other state lies 109 meV per Co or Ni atom higher. The list leaves out further states, from +155 up.", "The ground state leaves out spin–orbit coupling, which is strong on Rh, and can change or remove the moments, and with them the order and any gap."]}}